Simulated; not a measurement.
{"formula": "Y4GeSb2Se", "space_group": "P2/m", "property": "Bader charges", "method": {"name": "r²SCAN+rVV10, with Bader's analysis of the density", "program": "our DFT code", "known_error": "In our tests on over 100 crystals, our DFT code's and VASP's mean charges of an element differed by 0.01 e in the median, and by about 0.3 e at most, in perchlorates, where our DFT code's match a calculation with all the electrons."}, "notes": ["Sites are numbered by element in the order of the structure's list, and are given only where an element's atoms differ by 0.05 e or more.", "A Bader charge is not an oxidation state: in a salt it's usually smaller, and in an alloy it also counts how the atoms share the space.", "Our own script averages the atoms' charges, and gives any maximum of the density on a bond between two like atoms of a non-metal or metalloid to those atoms.", "Electrons between the atoms, as in an electride, count as an atom's unless the density has a maximum there.", "The values leave out spin–orbit coupling."], "values": {"mean_charges_e": {"Y": 1.74, "Ge": -2.02, "Sb": -1.72, "Se": -1.49}, "charges_of_unlike_sites_e": {"Sb1": -1.75, "Sb2": -1.69}, "mean_basin_volumes_Å3": {"Y": 16.5, "Ge": 35.9, "Sb": 40.5, "Se": 33.5}}, "structure": {"cell": {"a": 7.334, "b": 4.244, "c": 7.364, "beta": 109.3}, "sites": [["Y", "2m", 0.2453, 0, 0.7618], ["Y", "2n", 0.2398, 0.5, 0.2343], ["Ge", "1a", 0, 0, 0], ["Sb", "1f", 0, 0.5, 0.5], ["Sb", "1g", 0.5, 0, 0.5], ["Se", "1e", 0.5, 0.5, 0]], "relaxed_in": "r²SCAN+rVV10", "starting_structure": "a calculated one from the Alexandria database"}, "ground_state": {"method": "r²SCAN+rVV10", "program": "our DFT code", "energy_above_hull_meV_per_atom": 32, "magnetic_order": "none"}, "run_times": {"this_property": ["Our DFT code, r²SCAN+rVV10 single point with Bader charges (8 atoms, 384 k-points): 14 s on 16 vCPUs (AMD EPYC)."]}}